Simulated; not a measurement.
{"formula": "Ba3ZnRu2O9", "space_group": "P6_3/mmc", "property": "lattice thermal conductivity", "of": {"temperature_K": 300}, "method": {"name": "the phonons' Boltzmann equation with three-phonon, four-phonon and isotope scattering but none by spins, and wave-like tunnelling between branches, on forces from r²SCAN", "program": "The DFT code, phono3py 4.13 and FourPhonon 1.3, with our own scripts for the force constants", "known_error": "In our test of r²SCAN near 300 K on 44 crystals that are bonded in three dimensions, it lay typically 13% above single crystals' measured values and 50% above polycrystals', and one in ten was off by a factor of 2. None of those was a metal or a magnet, or held hydrogen."}, "notes": ["The crystal is taken as perfectly ordered, and any mixing of its elements on one kind of site, as in a solid solution, would usually lower the conductivity, and greatly if their masses differ widely.", "The conductivity is a mean over directions, for the perfect lattice as it is at 0 K, whether or not that survives to this temperature.", "The force constants were fitted to the forces in 44 randomly displaced supercells, with Born charges found by perturbation theory with PBEsol+U, on the crystal as relaxed in that, with a U of 3.5 eV on Ru.", "The forces are those of the antiferromagnetic state that was calculated, at 0 K. Heat that the spins carry is left out, and so is their scattering of phonons. That scattering would lower the lattice's part, above all where the spins are disordered. In our test at 300 K, MnF₂, MnO and MnTe, and NiO and Fe₂O₃ with a U, came out at 0.7 to 1.4 times their measured conductivities, but Cr₂O₃ at 3.4 times.", "The strongest bonds set the cubic forces' share, which says little of a loosely held atom.", "The carriers' medians are weighted by the heat that each mode carries, and that of the free path needn't be the product of the other two. These medians follow whichever modes still carry the heat, so more scattering can raise them.", "Branches are counted from the lowest at each wavevector.", "The phonons' mesh has 147 wavevectors, and a listed mode's share of the heat is that of all its equivalent wavevectors together. The modes nearest Γ also stand for the longer waves that the mesh misses, so their shares, and those of the lowest frequencies, depend on the mesh.", "Tunnelling between branches is in the conductivity, and is left out of the shares of the heat and of the medians.", "The grains' walls are taken to scatter every phonon.", "An element's sites are numbered in the order in which the structure lists them.", "The heat capacity and the diffusivity too are the vibrations' alone.", "Wavevectors q are in the reciprocal axes of the conventional cell.", "The remaining notes are on the crystal's structure and ground state.", "r²SCAN can choose the wrong magnetic order, or give one to a crystal that really has none."], "caution": "The crystal's structure or ground state is in some doubt; see the notes after the results.", "values": {"conductivity_W_per_m_K": 3.0, "conductivity_by_axis_W_per_m_K": {"a": 3.0, "b": 3.0, "c": 3.1}, "isotopically_pure_conductivity_W_per_m_K": 3.0, "conductivity_in_100_nm_grains_W_per_m_K": 2.4, "frequency_below_which_heat_is_carried_in_100_nm_grains_cm-1": {"50%": 63, "90%": 267}, "percent_of_heat_by_the_lowest_three_branches_in_100_nm_grains": 43, "lattice_thermal_diffusivity_mm2_per_s": 1.2, "isochoric_heat_capacity_MJ_per_m3_K": 2.49, "heat_carriers": {"median_free_path_nm": 18, "median_speed_km_per_s": 2.6, "median_lifetime_ps": 6.5, "percent_of_heat_capacity_that_carries_half_the_heat": 0.92}, "frequency_below_which_heat_is_carried_cm-1": {"50%": 59, "90%": 206}, "percent_of_heat_by_frequency_cm-1": {"0 to 50": 32, "50 to 100": 42, "100 to 150": 10, "150 to 200": 5, "200 to 250": 2, "250 to 300": 1, "300 to 350": 1, "350 to 400": 0, "400 to 450": 1, "over 450": 5}, "percent_of_heat_by_branch": {"1": 15, "2": 19, "3": 14, "4": 5, "5": 14, "6": 1, "7 to 90": 33}, "modes_that_carry_the_most_heat": [{"branch": 3, "at": "q = (1/7, 0, 0)", "equivalent_wavevectors": 6, "frequency_cm-1": 52, "speed_km_per_s": 5.2, "lifetime_ps": 12, "percent_of_heat": 10.1}, {"branch": 5, "at": "q = (1/7, 0, 1/3)", "equivalent_wavevectors": 12, "frequency_cm-1": 62, "speed_km_per_s": 4.6, "lifetime_ps": 7.1, "percent_of_heat": 7.6}, {"branch": 2, "at": "q = (1/7, 0, 1/3)", "equivalent_wavevectors": 12, "frequency_cm-1": 38, "speed_km_per_s": 2.9, "lifetime_ps": 17, "percent_of_heat": 7.1}, {"branch": 5, "at": "q = (0, 0, 1/3)", "equivalent_wavevectors": 2, "frequency_cm-1": 44, "speed_km_per_s": 5.3, "lifetime_ps": 23, "percent_of_heat": 6.0}, {"branch": 1, "at": "q = (1/7, 0, 1/3)", "equivalent_wavevectors": 12, "frequency_cm-1": 34, "speed_km_per_s": 2.7, "lifetime_ps": 11, "percent_of_heat": 4.0}, {"branch": 2, "at": "q = (1/7, 0, 0)", "equivalent_wavevectors": 6, "frequency_cm-1": 28, "speed_km_per_s": 2.8, "lifetime_ps": 16, "percent_of_heat": 3.9}, {"branch": 1, "at": "q = (1/7, 0, 0)", "equivalent_wavevectors": 6, "frequency_cm-1": 23, "speed_km_per_s": 2.4, "lifetime_ps": 16, "percent_of_heat": 2.8}, {"branch": 1, "at": "q = (1/7, 1/7, 1/3)", "equivalent_wavevectors": 12, "frequency_cm-1": 49, "speed_km_per_s": 2.5, "lifetime_ps": 7.4, "percent_of_heat": 1.9}], "heat_capacity_weighted_anharmonic_linewidth_percent_of_frequency": 2.3, "cubic_forces_at_classical_thermal_displacements_percent_of_harmonic": 17, "four_phonon_percent_of_heat_carrying_phonons_scattering": 9, "tunnelling_percent_of_conductivity": 13}, "structure": {"cell": {"a": 5.779, "c": 14.187}, "sites": [["Ba", "2b", 0, 0, 0.25], ["Ba", "4f", "1/3", "2/3", 0.0898], ["Zn", "2a", 0, 0, 0], ["Ru", "4f", "1/3", "2/3", 0.654], ["O", "6h", 0.5164, 0.0328, 0.25], ["O", "12k", 0.1716, 0.3432, 0.5838]], "relaxed_in": "r²SCAN", "starting_structure": "a calculated one from the Materials Project"}, "ground_state": {"method": "r²SCAN", "program": "dft", "energy_above_hull_meV_per_atom": 0, "magnetic_order": "antiferromagnetic"}, "notes_on_the_results": {"notes": ["The conductivity would be 9% higher without four-phonon scattering, and unchanged in the relaxation-time approximation.", "Our own correction for the longest sound waves, which phono3py's mesh samples poorly, gives 15% of the conductivity.", "Tunnelling isn't calculated again for the mean values without four-phonon scattering, with one isotope of each element and in grains, but is held at 0.40 W/(m K).", "By the fitted force constants, the lowest optical mode at Γ is 57 cm⁻¹, moving the atoms mostly perpendicular to c, with 61% of its kinetic energy on Ba (34% on Ba1 and 27% on Ba2), 23% on Ru and 16% on O (10% on O2); and the lowest mode of the waves that double the cell, at A, is 30 cm⁻¹, moving the atoms mostly perpendicular to c, with 52% of its kinetic energy on Ba (35% on Ba2 and 16% on Ba1), 23% on Ru and 18% on O (12% on O2). Under 40 cm⁻¹ the fit can be off by tens of cm⁻¹, and can hide a weak instability.", "A separate calculation of its harmonic spectrum, by frozen waves, found no imaginary mode at its own wavevectors.", "The remaining notes are on the crystal's structure and ground state.", "Against the structure on which the magnetic orders were first compared, the lowest one's relaxation strains the crystal by up to 1.9% and shifts atoms by up to 0.11 Å.", "Without a U, the gap in r²SCAN of a compound with moments on an open d shell can be several times too narrow.", "The ground state leaves out spin–orbit coupling, which is strong on Ru, and can change or remove the moments, and with them the order and any gap."]}, "run_times": {"this_property": ["Drawing of randomly displaced supercells: 3 s on 4 vCPUs (AMD EPYC).", "r²SCAN single point, 48 runs (spin-polarised): from 35 s (120 atoms, 3 k-points) to 2.7 min (150 atoms, 8 k-points) on 16 vCPUs, summing to 64 min.", "PBEsol+U single point (30 atoms, 32 k-points, spin-polarised): 29 s on 4 vCPUs (AMD EPYC).", "PBEsol+U single point (30 atoms, 147 k-points, spin-polarised): 27 s on 16 vCPUs (AMD EPYC).", "PBEsol+U relaxation (30 atoms, 32 k-points, spin-polarised, 7 steps): 22 s on 16 vCPUs (AMD EPYC).", "PBEsol+U single point with band energies, 3 runs (30 atoms, 147 k-points, spin-polarised): from 25 s (bands at 10 k-points) to 53 s (bands at 41 k-points) on 16 vCPUs (AMD EPYC), summing to 1.8 min.", "PBEsol+U DFPT permittivity and Born charges with their ground state (30 atoms, 108 k-points, 144-point k-mesh for the field's response in a reduced basis, spin-polarised): 9.1 min on 16 vCPUs (AMD EPYC).", "phono3py and FourPhonon, phonon Boltzmann transport with three-phonon scattering and randomly sampled four-phonon processes, after a fit of force constants to given forces (30 atoms, 147 three-phonon q-points): 3.8 min on 16 vCPUs (AMD EPYC).", "Together these used 21 vCPU-hours."]}}